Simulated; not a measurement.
{"formula": "CoTe2", "space_group": "P6_3mc", "property": "plasma frequency and Fermi velocity", "method": {"name": "r²SCAN+rVV10", "program": "The DFT code and BoltzTraP2 26.3.1", "known_error": "In our tests on 28 metals, its plasma frequencies missed the measured ones by 13% in the median and were mostly too high, most of all in the magnets Fe and FeSn, at 1.7 and 2.6 times the measured."}, "notes": ["BoltzTraP2 interpolated the bands from 258 irreducible k-points. The sums over the Fermi surface are at 300 K, without spin–orbit coupling. The plasma frequency is Drude's, unscreened. All electrons are taken to have one mean free path λ, which isn't calculated. Correlations that make electrons heavier are left out."], "values": {"plasma_frequency_eV": 3.93, "rms_fermi_velocity_1e5_m_per_s": 5.56, "resistivity_times_mean_free_path_1e-16_ohm_m2": 18.0, "lowest_plasma_frequency_eV": 2.17, "highest_plasma_frequency_eV": 4.56, "resistivity_times_mean_free_path_along_best_axis_1e-16_ohm_m2": 13.2, "resistivity_times_mean_free_path_along_worst_axis_1e-16_ohm_m2": 66.4}, "structure": {"cell": {"a": 3.708, "c": 11.582}, "sites": [["Co", "2b", "1/3", "2/3", 0], ["Te", "2a", 0, 0, 0.1169], ["Te", "2b", "1/3", "2/3", 0.3836]], "relaxed_in": "r²SCAN+rVV10", "starting_structure": "a calculated one from the Open Quantum Materials Database"}, "ground_state": {"method": "r²SCAN+rVV10", "program": "dft", "energy_above_hull_meV_per_atom": 35, "magnetic_order": "none"}, "notes_on_the_results": {"notes": ["The plasma frequency is 4.56 eV in the ab plane and 2.17 along c, with a root mean square of 3.93. On their own k-mesh, these sums have 0.44 states per eV and atom at the Fermi level.", "The resistivity times λ is 13.2 × 10⁻¹⁶ Ω m² in the ab plane and 66.4 along c, with a harmonic mean of 18.0.", "The remaining notes are on the crystal's structure and ground state.", "The crystal's relaxation began in space group Cmc2_1 with 6 atoms in the primitive cell, and ended within 0.03 Å of the higher symmetry of space group P6_3mc.", "The crystal lies 35 meV per atom above another structure of this formula, a measured one (COD 1011357) in space group Pnnm."]}, "run_times": {"this_property": ["r²SCAN+rVV10 single point with band energies (6 atoms, 324 k-points, bands at 120 k-points): 46 s on 4 vCPUs (Intel Xeon).", "r²SCAN+rVV10 single point with band energies, 2 runs (6 atoms, 324 k-points): 22 s (bands at 258 k-points) and 34 s (bands at 320 k-points) on 16 vCPUs (Intel Xeon).", "BoltzTraP2, band interpolation and Boltzmann transport, 2 runs (6 atoms, 6 bands): 6 s (120 irreducible k-points) and 7 s (258 irreducible k-points) on 4 vCPUs (AMD EPYC).", "Together these used 19 vCPU-minutes."]}}